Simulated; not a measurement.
{"formula": "BiCu2O2(AsO4)", "space_group": "Pnma", "property": "relaxed structure and formation energy", "method": {"name": "r²SCAN", "program": "dft", "known_error": "On oxides and halides in our tests, it missed measured formation enthalpies by 0.07 eV per atom and volumes by 1% on average. Its competing phases and elements may have used any of our builds. Put on one zero, their energies agreed within 0.13 meV per atom in nine of ten, but about one magnetic run in fifty ended in another state."}, "notes": ["A learned potential took the relaxation's first steps, and DFT finished it. No distortion of lower symmetry was looked for, except any that an order of spins or orbitals brings, so the crystal may be unstable against one.", "The values with spin–orbit coupling rest on a further run, with no atom moved and the spins started along c. All the others leave it out. In our tests on four compounds of Pb, formation energies lay 0.12 eV per atom below measured enthalpies on average without the coupling, and 0.03 below with it.", "The hull is built from a list of measured and predicted phases of these elements, in the same method. Most of those were relaxed by a learned potential and then loosely by DFT, which in a few left the potential's cell as it was.", "In our tests the cohesive energies of 22 transition metals missed by 0.4 eV per atom on average, and a compound carries its elements' errors in proportion.", "Without spin–orbit coupling, which lowers free atoms of Tl, Pb, Bi and Po, the cohesive energy is too high.", "A label such as Cu1 counts that element's sites, in the structure's order.", "Our list of phases has no other structure of this formula, so none was compared.", "r²SCAN binds monovalent Cu in oxides too weakly against divalent Cu and the metal, by about 0.1 eV for each Cu atom in our test against measurement. So it makes Cu₂O unstable against CuO and Cu, though the real one is stable.", "Its gap is called direct or indirect in the zone of the magnetic cell, which is twice as large as the crystal's primitive cell and folds its bands.", "r²SCAN can choose the wrong magnetic order, or give one to a crystal that really has none."], "caution": "Some of these results are doubtful; see the notes after them.", "values": {"formation_energy_eV_per_atom": -1.148, "energy_above_hull_meV_per_atom": 18, "cohesive_energy_eV_per_atom": 4.15, "band_gap_eV": 1.29, "gap_is_direct": true, "least_direct_gap_eV": 1.29, "density_g_per_cm3": 6.78, "volume_Å3_per_atom": 12.42, "magnetic_order": "antiferromagnetic", "kind_of_order_is_decided_in_this_method": true, "net_moment_μB_per_formula_unit": 0.0, "formation_energy_with_spin_orbit_eV_per_atom": -1.101, "band_gap_with_spin_orbit_eV": 1.27, "dimensions_of_bonding": 3, "is_polar": false, "nearest_neighbours_Å": {"As–O": 1.67, "Cu–O": 1.91, "Bi–O": 2.23}, "neighbours": {"Bi": "7 O (5 at 2.23 to 2.42 and 2 at 2.90 Å) [2 more O at 3.32 Å]", "Cu1": "4 O (2 at 1.93 and 2 at 1.98 Å) [CuO₄ square, angles 80 to 96°]", "Cu2": "5 O (2 at 1.91, 2 at 1.96 and 1 at 2.57 Å)", "As": "4 O (2 at 1.67 and 2 at 1.73 Å) [AsO₄ tetrahedron, angles 102 to 113°]", "O1": "1 As at 1.67 Å, 1 Cu at 2.57 Å (As–O–Cu 158°) and 2 Bi at 2.90 Å", "O2": "1 As at 1.67 Å and 1 Bi at 2.30 Å (As–O–Bi 133°)", "O3": "2 Cu at 1.91 and 1.93 Å (118° apart) and 2 Bi at 2.23 and 2.42 Å", "O4": "1 As at 1.73 Å and 2 Cu at 1.96 and 1.98 Å"}, "shortest_distances_of_other_pairs_Å": {"Cu–Cu": 2.93, "Bi–Cu": 3.2, "Bi–Bi": 3.76}, "lowest_mixture_of_other_formulas": [{"formula": "BiAsO4", "space_group": "I4_1/a", "share_of_atoms": 0.6, "formation_energy_eV_per_atom": -1.43, "structure_is_from": "the Materials Project"}, {"formula": "CuO", "space_group": "C2/c", "share_of_atoms": 0.4, "formation_energy_eV_per_atom": -0.771, "structure_is_from": "the Materials Project"}], "energy_above_that_mixture_meV_per_atom": 18}, "structure": {"cell": {"a": 12.181, "b": 5.248, "c": 7.774}, "sites": [["Bi", "4c", 0.0572, 0.25, 0.148], ["Cu", "4c", 0.1328, 0.25, 0.7252], ["Cu", "4c", 0.3034, 0.25, 0.4589], ["As", "4c", 0.3732, 0.25, 0.9828], ["O", "4c", 0.3775, 0.25, 0.7681], ["O", "4c", 0.4979, 0.25, 0.0714], ["O", "8d", 0.0894, 0.502, 0.8921], ["O", "8d", 0.2001, 0.0064, 0.5617]], "relaxed_in": "r²SCAN", "before_relaxation": {"source": "a calculated one from the Materials Project", "space_group": "Pnma", "cell": {"a": 12.488, "b": 5.294, "c": 7.751}, "sites": [["Bi", "4c", 0.0575, 0.25, 0.1499], ["Cu", "4c", 0.1277, 0.25, 0.7184], ["Cu", "4c", 0.3059, 0.25, 0.4551], ["As", "4c", 0.3727, 0.25, 0.9755], ["O", "4c", 0.379, 0.25, 0.7558], ["O", "4c", 0.4973, 0.25, 0.0651], ["O", "8d", 0.0892, 0.5012, 0.8893], ["O", "8d", 0.2003, 0.011, 0.556]]}}, "notes_on_the_results": {"notes": ["Through its 7 O, Bi shares edges with 2 Bi and 4 Cu, and corners with 2 Bi, 2 Cu and 3 As. Through its 4 O, Cu1 shares edges with 1 Bi and 1 Cu, and corners with 2 Bi, 2 Cu (Cu–O–Cu 118°) and 2 As. Through its 5 O, Cu2 shares edges with 3 Bi and 1 Cu, and corners with 2 Cu (Cu–O–Cu 118°) and 3 As. Through its 4 O, As shares corners with 3 Bi and 5 Cu.", "The formation energy is relative to rhombohedral Bi, fcc Cu, black As (not its usual form) and O₂ molecules.", "The relaxed crystal is itself among the listed phases, one from the Materials Project, and the Materials Project or the COD lists a sample in its space group.", "In its magnetic order, a distortion shifts atoms by up to 0.02 Å, which is averaged out in the structure that is given.", "Without a U, the gap in r²SCAN of a compound with moments on an open d shell can be several times too narrow."]}, "run_times": {"relaxation_and_ground_state": ["The learned potential PET-MAD, first guess at the structure, which DFT may not use (40 atoms): 14 s on 4 vCPUs (AMD EPYC).", "r²SCAN single point, 59 runs (spin-polarised): from 16 s (40 atoms, 36 k-points, light settings) to 1.8 min (80 atoms, 48 k-points) on 16 vCPUs (AMD EPYC), summing to 33 min.", "r²SCAN single point (40 atoms, 36 k-points, light settings): 23 s on 4 vCPUs (AMD EPYC).", "r²SCAN relaxation, 3 runs (spin-polarised): from 37 s (40 atoms, 24 k-points, 6 steps) to 93 s (80 atoms, 16 k-points, 6 steps) on 16 vCPUs (AMD EPYC), summing to 3.1 min.", "r²SCAN single point with band energies, 3 runs (80 atoms, spin-polarised): from 80 s (8 k-points, bands at 14 k-points) to 4.2 min (48 k-points, bands at 55 k-points) on 16 vCPUs (AMD EPYC), summing to 8.0 min.", "r²SCAN+SOC single point with band energies (80 atoms, 8 k-points, bands at 14 k-points): 46 min on 16 vCPUs (AMD EPYC).", "Together these used 24 vCPU-hours."]}}